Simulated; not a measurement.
{"formula": "BaNb2Xe5F22", "space_group": "Fmmm", "property": "relaxed structure and formation energy", "method": {"name": "r²SCAN", "program": "dft", "known_error": "On oxides and halides in our tests, it missed measured formation enthalpies by 0.07 eV per atom and volumes by 1% on average. Its competing phases and elements may have used any of our builds. Put on one zero, their energies agreed within 0.13 meV per atom in nine of ten, but about one magnetic run in fifty ended in another state."}, "notes": ["A learned potential took the relaxation's first steps, and DFT finished it. No distortion of lower symmetry was looked for, except any that an order of spins or orbitals brings, so the crystal may be unstable against one.", "The values with spin–orbit coupling rest on a further run, with no atom moved. All the others leave it out.", "The hull is built from a list of measured and predicted phases of these elements, in the same method. Most of those were relaxed by a learned potential and then loosely by DFT, which in a few left the potential's cell as it was.", "In our tests the cohesive energies of 22 transition metals missed by 0.4 eV per atom on average, and a compound carries its elements' errors in proportion.", "Our list of phases has no other structure of this formula, so none was compared.", "The gap of a halide in r²SCAN is typically 25 to 35% too narrow, by our tests."], "caution": "Some of these results are doubtful; see the notes after them.", "structure": {"cell": {"a": 12.28, "b": 13.81, "c": 13.705}, "sites": [["Ba", "4a", 0, 0, 0], ["Nb", "8d", 0.25, 0, 0.25], ["Xe", "4b", 0, 0, 0.5], ["Xe", "8c", 0, 0.25, 0.25], ["Xe", "8e", 0.25, 0.25, 0], ["F", "8h", 0, 0.3547, 0], ["F", "16m", 0, 0.1786, 0.1216], ["F", "16n", 0.1234, 0, 0.1683], ["F", "16o", 0.185, 0.1161, 0], ["F", "32p", 0.1845, 0.0973, 0.3283]], "relaxed_in": "r²SCAN", "before_relaxation": {"source": "a calculated one from the Materials Project", "space_group": "Fmmm", "cell": {"a": 12.463, "b": 14.132, "c": 14.39}, "sites": [["Ba", "4a", 0, 0, 0], ["Nb", "8d", 0.25, 0, 0.25], ["Xe", "4b", 0, 0, 0.5], ["Xe", "8c", 0, 0.25, 0.25], ["Xe", "8e", 0.25, 0.25, 0], ["F", "8h", 0, 0.3537, 0], ["F", "16m", 0, 0.18, 0.1233], ["F", "16n", 0.1238, 0, 0.169], ["F", "16o", 0.1864, 0.1142, 0], ["F", "32p", 0.1836, 0.0969, 0.3258]]}}, "values": {"formation_energy_eV_per_atom": -2.1, "energy_above_hull_meV_per_atom": 0, "cohesive_energy_eV_per_atom": 3.24, "band_gap_eV": 3.42, "gap_is_direct": false, "least_direct_gap_eV": 3.62, "density_g_per_cm3": 3.99, "volume_Å3_per_atom": 19.37, "magnetic_order": "none", "formation_energy_with_spin_orbit_eV_per_atom": -2.11, "band_gap_with_spin_orbit_eV": 3.33, "least_direct_gap_with_spin_orbit_eV": 3.45, "dimensions_of_bonding": 3, "is_polar": false, "nearest_neighbours_Å": {"Nb–F": 1.9, "Xe–F": 2.01, "Ba–F": 2.76}, "neighbours": {"Ba": "12 F (4 at 2.76, 4 at 2.78 and 4 at 2.98 Å) [BaF₁₂ icosahedron]", "Nb": "6 F (4 at 1.90 and 2 at 1.92 Å) [NbF₆ octahedron]", "Xe1, Xe2 and Xe3": "2 F at 2.01 to 2.02 Å (180° apart)", "F1": "1 Xe at 2.01 Å", "F2 and F4": "1 Xe at 2.01 to 2.02 Å and 1 Ba at 2.78 to 2.98 Å", "F3": "1 Nb at 1.92 Å and 1 Ba at 2.76 Å", "F5": "1 Nb at 1.90 Å"}, "lowest_mixture_of_other_formulas": [{"formula": "XeF2", "space_group": "I4/mmm", "share_of_atoms": 0.5, "formation_energy_eV_per_atom": -0.602, "structure_is_from": "the Materials Project"}, {"formula": "BaNbF7", "space_group": "Pa-3", "share_of_atoms": 0.3, "formation_energy_eV_per_atom": -3.753, "structure_is_by_analogy": true}, {"formula": "NbF5", "space_group": "C2/m", "share_of_atoms": 0.2, "formation_energy_eV_per_atom": -3.339, "structure_is_from": "the Materials Project"}], "energy_above_that_mixture_meV_per_atom": -5}, "notes_on_the_results": {"notes": ["A label such as Xe1 counts that element's sites, in the structure's order.", "In a separate calculation of its elastic constants at 0 K, a strain lowered the structure's energy, so it came out mechanically unstable. These values are for it undistorted.", "Through its 12 F, Ba shares corners with 4 Nb. Through its 6 F, Nb shares corners with 2 Ba. That count leaves out Xe.", "The formation energy is relative to bcc Ba, bcc Nb, Xe atoms and F₂ molecules.", "No moments survive from a start with parallel spins.", "The band gap is indirect, from Γ to the zone-boundary point k = (0, 1, 0). The least direct gap lies at the zone-boundary point k = (0, 0, 1). Here k is in the reciprocal axes of the conventional cell."]}, "run_times": {"relaxation_and_ground_state": ["r²SCAN single point, 2 runs (30 atoms, 16 k-points): 20 s and 31 s (spin-polarised) on 4 vCPUs (AMD EPYC).", "r²SCAN relaxation, 2 runs (30 atoms): 13 s (16 k-points, 6 steps) and 24 s (4×4×4 k-mesh, 2 steps) on 16 vCPUs (AMD EPYC).", "r²SCAN single point with band energies, 3 runs (30 atoms, 16 k-points): from 9 s (bands at 17 k-points) to 31 s (bands at 48 k-points) on 16 vCPUs (AMD EPYC), summing to 65 s.", "r²SCAN+SOC single point with band energies (30 atoms, 16 k-points, bands at 10 k-points): 24 s on 16 vCPUs (AMD EPYC).", "Together these used 37 vCPU-minutes."]}}